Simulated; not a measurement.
{"formula": "K2Cu3P4O12F4", "space_group": "P2_1/c", "property": "effective masses", "method": {"name": "r²SCAN without spin–orbit coupling or phonons, as the bare bands' conductivity masses, averaged over each edge's carriers at 300 K", "program": "The DFT code and BoltzTraP2 26.3.1"}, "notes": ["A carrier's mass is the harmonic mean over directions.", "The distance to the next band is the least at one k-point, among the states within 0.1 eV of the edge.", "A density-of-states mass is that of one band with both spins which would hold as many carriers.", "The moments are held in their order, which a real crystal may have lost at 300 K. Another order, even of nearly the same energy, can halve or double a heavy mass.", "Values are capped at 50 mₑ. A heavier mass is only rough, and the interpolation's noise can make it far too light.", "Coordinates of k are in the reciprocal axes of the conventional cell.", "The remaining notes are on the crystal's structure and ground state.", "r²SCAN can choose the wrong magnetic order, or give one to a crystal that really has none."], "caution": "Some of these results are doubtful; see the notes after them.", "structure": {"cell": {"a": 11.32, "b": 5.126, "c": 13.813, "beta": 127.09}, "sites": [["K", "4e", 0.3087, 0.0245, 0.971], ["Cu", "2a", 0, 0, 0], ["Cu", "4e", 0.2841, 0.5131, 0.1753], ["P", "4e", 0.0246, 0.504, 0.889], ["P", "4e", 0.4316, 0.013, 0.3143], ["O", "4e", 0.0707, 0.7162, 0.4312], ["O", "4e", 0.1013, 0.1881, 0.4963], ["O", "4e", 0.1382, 0.5489, 0.2049], ["O", "4e", 0.3192, 0.5963, 0.6885], ["O", "4e", 0.408, 0.204, 0.8288], ["O", "4e", 0.4073, 0.0563, 0.6267], ["F", "4e", 0.097, 0.0563, 0.3242], ["F", "4e", 0.405, 0.6424, 0.8993]], "relaxed_in": "r²SCAN", "starting_structure": "a measured one from the Crystallography Open Database"}, "values": {"electron_mass_mₑ": 7.9, "electron_masses_by_direction_mₑ": {"along b": 2.6, "normal to the bc plane": "over 50", "along c": "over 50"}, "electron_density_of_states_mass_mₑ": 8.4, "effective_density_of_conduction_states_at_300_K_per_cm3": 6.2e+20, "conduction_bottom_at": "zone-boundary point k = (0.5, 0.5, 0)", "distance_to_the_next_conduction_band_of_its_spin_eV": 0.0, "distance_to_the_conduction_bottom_of_the_other_spin_eV": 0.09, "hole_mass_mₑ": 5.5, "hole_masses_by_direction_mₑ": {"along b": 1.9, "at 7° from the normal to the bc plane": "over 50", "at 7° from c": "over 50"}, "hole_density_of_states_mass_mₑ": 7.9, "effective_density_of_valence_states_at_300_K_per_cm3": 5.6e+20, "valence_top_at": "zone-boundary point k = (0.5, 0.5, −0.5)", "distance_to_the_next_valence_band_of_its_spin_eV": 0.0, "distance_to_the_valence_top_of_the_other_spin_eV": 0.45}, "ground_state": {"method": "r²SCAN", "program": "dft", "energy_above_hull_meV_per_atom": 0, "magnetic_order": "ferrimagnetic", "kind_of_order_is_decided_in_this_method": false}, "notes_on_the_results": {"notes": ["Electrons, whose edge lies at the zone-boundary point k = (0.5, 0.5, 0): 2.65 mₑ along b, 310 normal to the bc plane and 630 along c, with a harmonic mean of 7.85. Their density-of-states mass, that of one band with both spins which would hold as many carriers as all their valleys do, is 8.44 mₑ. Two bands of one spin meet at the edge, to within 5 meV. The other spin's edge lies about 0.09 eV higher.", "Holes, whose edge lies at the zone-boundary point k = (0.5, 0.5, −0.5): 1.86 mₑ along b, 110 at 7° from the normal to the bc plane and 940 at 7° from c, with a harmonic mean of 5.47. Their density-of-states mass, that of one band with both spins which would hold as many carriers as all their valleys do, is 7.94 mₑ. Two bands of one spin meet at the edge, to within 5 meV. The other spin's edge lies about 0.45 eV lower.", "HSE06 puts the conduction bottom at zone-boundary point k = (0.5, 0.5, −0.5), so the electrons' masses may differ from these.", "The gap of these bands, 1.31 eV, is well under HSE06's, 3.90, but HSE06 can overstate the gaps of such compounds, so either may be the nearer.", "The remaining notes are on the crystal's structure and ground state.", "The magnetic order is undecided, since the lowest states are too close to rank with confidence.", "The gap depends on the order: in r²SCAN and on the same k-points, another state, with opposed spins and no net moment, has a gap that is 0.23 eV wider.", "Without a U, the gap in r²SCAN of a compound with moments on an open d shell can be several times too narrow."], "on_the_method": {"known_error": "We have no test on magnets or on bands as narrow as its electrons' and holes', whose masses depend strongly on the functional, and whose real carriers often hop as small polarons."}}, "run_times": {"this_property": ["r²SCAN single point with band energies, 8 runs (50 atoms, 72 k-points, spin-polarised): from 47 s (bands at 2 k-points) to 2.7 min (bands at 160 k-points) on 16 vCPUs (AMD EPYC), summing to 14 min.", "BoltzTraP2, band interpolation and Boltzmann transport (50 atoms, 15 bands, 178 irreducible k-points): 4 s on 4 vCPUs (AMD EPYC).", "Together these used 3.6 vCPU-hours."]}}